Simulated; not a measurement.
{"formula": "Ba5Ag2Au5", "space_group": "C2/m", "property": "plasma frequency and Fermi velocity", "method": {"name": "r²SCAN", "program": "The DFT code and BoltzTraP2 26.3.1", "known_error": "In our tests on 28 metals, its plasma frequencies missed the measured ones by 13% in the median and were mostly too high, most of all in the magnets Fe and FeSn, at 1.7 and 2.6 times the measured."}, "notes": ["BoltzTraP2 interpolated the bands from 3328 irreducible k-points. The sums over the Fermi surface are at 300 K, without spin–orbit coupling. The plasma frequency is Drude's, unscreened. All electrons are taken to have one mean free path λ, which isn't calculated. Correlations that make electrons heavier are left out."], "values": {"plasma_frequency_eV": 2.3, "rms_fermi_velocity_1e5_m_per_s": 3.68, "resistivity_times_mean_free_path_1e-16_ohm_m2": 37.4, "lowest_plasma_frequency_eV": 1.85, "highest_plasma_frequency_eV": 2.7, "resistivity_times_mean_free_path_along_best_axis_1e-16_ohm_m2": 30.0, "resistivity_times_mean_free_path_along_worst_axis_1e-16_ohm_m2": 49.7}, "structure": {"cell": {"a": 17.037, "b": 4.575, "c": 12.803, "beta": 131.04}, "sites": [["Ba", "2a", 0, 0, 0], ["Ba", "4i", 0.1025, 0, 0.4152], ["Ba", "4i", 0.1952, 0, 0.8191], ["Ag", "4i", 0.354, 0, 0.7385], ["Au", "2d", 0, 0.5, 0.5], ["Au", "4i", 0.2685, 0, 0.3338], ["Au", "4i", 0.435, 0, 0.1389]], "relaxed_in": "r²SCAN", "starting_structure": "a calculated one from the Alexandria database"}, "ground_state": {"method": "r²SCAN", "program": "dft", "energy_above_hull_meV_per_atom": 40, "magnetic_order": "none"}, "notes_on_the_results": {"notes": ["The plasma frequency is 2.70 eV along b, 2.28 at 8° from [10−1] and 1.85 at 13° from [101], with a root mean square of 2.30. On their own k-mesh, these sums have 0.47 states per eV and atom at the Fermi level.", "The resistivity times λ is 30.0 × 10⁻¹⁶ Ω m² along b, 37.3 at 17° from a and 49.7 at 17° from the normal to the ab plane, with a harmonic mean of 37.4."]}, "run_times": {"this_property": ["r²SCAN single point with band energies, 13 runs (12 atoms, 135 k-points): from 19 s (bands at 69 k-points) to 82 s (bands at 832 k-points) on 16 vCPUs (Intel Xeon), summing to 11 min.", "BoltzTraP2, band interpolation and Boltzmann transport, 4 runs (12 atoms, 8 bands): from 2 s (148 irreducible k-points) to 7 s (1,130 irreducible k-points) on 4 vCPUs (AMD EPYC), summing to 15 s.", "BoltzTraP2, band interpolation and Boltzmann transport (12 atoms, 8 bands, 3,328 irreducible k-points): 26 s on 32 vCPUs (Intel Xeon).", "Together these used 3.1 vCPU-hours."]}}